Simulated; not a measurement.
{"formula": "InGaSn4", "space_group": "Immm", "property": "Bader charges", "method": {"name": "r²SCAN, with Bader's analysis of the density", "program": "our DFT code", "known_error": "In our tests on over 100 crystals, our DFT code's and VASP's mean charges of an element differed by 0.01 e in the median, and by about 0.3 e at most, in perchlorates, where our DFT code's match a calculation with all the electrons."}, "notes": ["A Bader charge is not an oxidation state: in a salt it's usually smaller, and in an alloy it also counts how the atoms share the space.", "Our own script averages the atoms' charges, and gives any maximum of the density on a bond between two like atoms of a non-metal or metalloid to those atoms.", "Electrons between the atoms, as in an electride, count as an atom's unless the density has a maximum there.", "The values leave out spin–orbit coupling.", "The remaining notes are on the crystal's structure and ground state.", "r²SCAN puts grey tin, the reference for Sn, about 0.1 eV per atom too far below white tin, the metal (against the real difference in Mehl et al., arXiv:2010.07168). So a metal's formation energy can be about 0.1 eV too high for each Sn atom, as our fit to measured intermetallics also finds, with a wide scatter. That changes its energy above the hull only where elemental Sn is a competing phase."], "structure": {"cell": {"a": 5.505, "b": 6.213, "c": 9.117}, "sites": [["In", "2a", 0, 0, 0], ["Ga", "2d", 0.5, 0, 0.5], ["Sn", "8l", 0, 0.2496, 0.3301]], "relaxed_in": "r²SCAN", "starting_structure": "a calculated one from the Alexandria database"}, "values": {"mean_charges_e": {"In": 0.22, "Ga": 0.06, "Sn": -0.07}, "mean_basin_volumes_Å3": {"In": 24.6, "Ga": 22.5, "Sn": 27.2}}, "ground_state": {"method": "r²SCAN", "program": "our DFT code", "energy_above_hull_meV_per_atom": 172, "magnetic_order": "none"}, "notes_on_the_results": {"notes": ["The remaining notes are on the crystal's structure and ground state.", "The crystal's relaxation began in space group C2/m with 6 atoms in the primitive cell, and ended within 0.03 Å of the higher symmetry of space group Immm."]}, "run_times": {"this_property": ["Our DFT code, r²SCAN single point with Bader charges (6 atoms, 576 k-points): 35 s on 4 vCPUs (AMD EPYC)."]}}